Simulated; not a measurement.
{"formula": "Ag2GeTe3", "space_group": "Cc", "property": "Seebeck coefficient against doping and temperature", "of": {"carriers": "holes"}, "method": {"name": "Boltzmann equation at a constant relaxation time, on r²SCAN's bands with spin–orbit coupling and without rVV10", "program": "The DFT code and BoltzTraP2 26.3.1", "known_error": "In our tests on six undoped semimetals at 300 K, it had the wrong sign in four, and missed the measured coefficients by 9 to 177 μV/K. In later tests with the DFT code on ScAs and WSi₂, whose bands overlap by over 1 eV, it had the right signs, and missed their small coefficients by up to 7 μV/K. In our tests on 18 doped crystals with gaps under 1 eV in r²SCAN, it missed 76 measured coefficients by 24 μV/K in the median, and nine in ten by under 100."}, "notes": ["BoltzTraP2 interpolated the bands from 352 k-points that symmetry leaves distinct, and misses further points near the edges by about 1 meV.", "The undoped values hang on the gap, and the coefficient above all on the assumption that electrons and holes have the same relaxation time.", "Each mass is that of one parabolic band with as many holes and the same conductivity or Seebeck coefficient. Those are of the holes alone, and count the undoped crystal's own among them.", "The values without an axis are for grains of all orientations side by side. In so low a symmetry the axes are the conductivity's principal ones, which are found anew at each doping and temperature.", "While one sign of carrier conducts, the coefficient depends on how the relaxation time changes with energy, and not on its length. The second set of values has scattering in proportion to the density of states, which in doped crystals missed measurements by more, nearly always falling short, and sometimes had the wrong sign.", "Doping only moves the Fermi level in the static crystal's bands, which is crude at 10²¹ per cm³. Phonon drag and polarons are left out, and whether the crystal can be so doped or so heated isn't calculated.", "The remaining notes are on the crystal's structure and ground state.", "r²SCAN+rVV10 puts Cu's and Ag's filled d levels too high, so such a compound's gap is typically 0.6 to 1.1 eV too narrow, and can close.", "With spin–orbit coupling a gap in r²SCAN+rVV10 is usually too narrow, so it needn't be nearer the real one than the gap without."], "caution": "Some of these results are doubtful; see the notes after them.", "structure": {"cell": {"a": 7.511, "b": 13.495, "c": 7.538, "beta": 106.66}, "sites": [["Ag", "4a", 0, 0.0948, 0], ["Ag", "4a", 0.048, 0.2653, 0.5526], ["Ge", "4a", 0.0453, 0.4183, 0.0455], ["Te", "4a", 0.4252, 0.2384, 0.6688], ["Te", "4a", 0.4015, 0.4154, 0.1215], ["Te", "4a", 0.3971, 0.073, 0.175]], "relaxed_in": "r²SCAN+rVV10", "starting_structure": "a calculated one from the Open Quantum Materials Database"}, "values": {"net_doping_per_cm3": [1e+18, 1e+19, 1e+20, 1e+21], "seebeck_coefficient_microvolt_per_K": {"300 K": [47, 206, 107, 37], "600 K": [-37, 84, 180, 67], "900 K": [-20, 10, 169, 92]}, "seebeck_coefficient_with_scattering_by_density_of_states_microvolt_per_K": {"300 K": [-138, -27, 36, -11], "600 K": [-71, -89, -9, -3], "900 K": [-48, -52, -56, 1]}, "seebeck_coefficient_by_axis_microvolt_per_K": {"best conducting": {"300 K": [66, 200, 103, 38], "600 K": [4, 115, 177, 66], "900 K": [3, 35, 177, 90]}, "second": {"300 K": [51, 216, 105, 45], "600 K": [-118, 89, 176, 78], "900 K": [-71, -46, 166, 105]}, "third": {"300 K": [-7, 209, 122, 28], "600 K": [-29, 8, 196, 57], "900 K": [-7, 21, 153, 84]}}, "conductivity_over_relaxation_time_1e18_per_ohm_m_s": {"300 K": [0.21, 0.67, 4.7, 32], "600 K": [1.1, 1.1, 4.3, 28], "900 K": [2.9, 2.8, 4.4, 25]}, "conductivity_over_relaxation_time_by_axis_1e18_per_ohm_m_s": {"best conducting": {"300 K": [0.35, 1.2, 7.8, 50], "600 K": [1.6, 1.7, 7.0, 45], "900 K": [4.1, 4.2, 6.9, 39]}, "second": {"300 K": [0.15, 0.5, 3.6, 23], "600 K": [0.86, 0.83, 3.3, 21], "900 K": [2.4, 2.3, 3.2, 19]}, "third": {"300 K": [0.13, 0.33, 2.7, 22], "600 K": [0.8, 0.77, 2.6, 20], "900 K": [2.1, 2.1, 3.0, 17]}}, "undoped_seebeck_coefficient_microvolt_per_K": {"300 K": -78, "600 K": -50, "900 K": -23}, "undoped_seebeck_coefficient_with_scattering_by_density_of_states_microvolt_per_K": {"300 K": -115, "600 K": -68, "900 K": -47}, "undoped_seebeck_coefficient_by_axis_microvolt_per_K": {"best conducting": {"300 K": -61, "600 K": -10, "900 K": -1}, "second": {"300 K": -86, "600 K": -130, "900 K": -73}, "third": {"300 K": -109, "600 K": -42, "900 K": -10}}, "undoped_conductivity_over_relaxation_time_1e18_per_ohm_m_s": {"300 K": 0.24, "600 K": 1.1, "900 K": 2.9}, "undoped_conductivity_over_relaxation_time_by_axis_1e18_per_ohm_m_s": {"best conducting": {"300 K": 0.38, "600 K": 1.6, "900 K": 4.1}, "second": {"300 K": 0.17, "600 K": 0.88, "900 K": 2.4}, "third": {"300 K": 0.16, "600 K": 0.81, "900 K": 2.1}}, "undoped_carriers_of_each_sign_per_cm3": {"300 K": 6.6e+17, "600 K": 7.6e+18, "900 K": 3.2e+19}, "fermi_level_below_the_valence_band_top_eV": {"300 K": [-0.04, 0.02, 0.11, 0.33], "600 K": [-0.07, -0.04, 0.08, 0.31], "900 K": [-0.08, -0.06, 0.03, 0.28]}, "conductivity_mass_in_electron_masses": {"300 K": [0.38, 0.43, 0.6, 0.89], "600 K": [0.58, 0.59, 0.66, 0.99], "900 K": [0.74, 0.75, 0.79, 1.1]}, "seebeck_mass_in_electron_masses": {"300 K": [0.46, 0.53, 0.84, 1.2], "600 K": [0.78, 0.8, 0.93, 1.1], "900 K": [0.97, 0.97, 1.0, 1.1]}, "highest_power_factor_over_relaxation_time_1e10_W_per_m_K2_s": {"300 K": 5.8, "600 K": 18, "900 K": 26}, "doping_at_that_power_factor_per_cm3": {"300 K": 3e+20, "600 K": 3e+20, "900 K": 5e+20}, "seebeck_coefficient_at_that_power_factor_microvolt_per_K": {"300 K": 69, "600 K": 120, "900 K": 136}, "with_a_coefficient_of_at_least_100_microvolt_per_K": {"highest_power_factor_over_relaxation_time_1e10_W_per_m_K2_s": {"300 K": 5.5}, "doping_at_that_power_factor_per_cm3": {"300 K": 1e+20}, "seebeck_coefficient_at_that_power_factor_microvolt_per_K": {"300 K": 101}}, "gap_of_these_bands_eV": 0.05}, "ground_state": {"method": "r²SCAN+rVV10", "program": "dft", "energy_above_hull_meV_per_atom": 13, "magnetic_order": "none"}, "notes_on_the_results": {"notes": ["The undoped crystal's own electrons and holes change the coefficient by 10 μV/K or more up to 10¹⁹ per cm³ at 300 K, up to 10¹⁹ at 600 K and up to 10²⁰ at 900 K, and the second set's often at heavier doping and lower temperature too. Those values, of which some even have their sign reversed, hang on the gap, and on giving electrons and holes the same relaxation time. r²SCAN usually makes a gap too narrow. HSE06 gives these bands a gap of 0.27 eV.", "The bands have a gap of 0.05 eV, against a gap of 0.18 eV without spin–orbit coupling. A narrow gap or an overlap can change much with the method, and these results with it.", "Within 0.3 eV of their top, the valence bands have maxima at a point near k = (0.07, 0.03, 0) (2 valleys, in one spin–orbit branch), at a point near k = (0, 0.13, 0) (one valley, in one spin–orbit branch, 0.06 eV lower), at Γ (one valley, 0.16 eV lower) and at a point near k = (0.37, 1, −0.37) (2 valleys, in one spin–orbit branch, 0.29 eV lower). Here k is in the reciprocal axes of the conventional cell. Valleys with a barrier of under 15 meV between them count as one. Where the coupling parts the spins, a valley that is named for a point may lie beside it.", "The highest power factor is sought among the dopings of 10¹⁷ to 10²¹ per cm³ that give the coefficient the carriers' own sign, and leave the Fermi level within 0.5 eV of the gap. At 300 K its coefficient is under 100 μV/K in size, so the carriers' own conduction of heat would leave a poor thermoelectric.", "The remaining notes are on the crystal's structure and ground state.", "The crystal's relaxation moved far from the starting structure."]}, "run_times": {"this_property": ["r²SCAN single point, 2 runs (12 atoms): 17 s (3×3×3 k-mesh) and 43 s (5×5×5 k-mesh) on 4 vCPUs (AMD EPYC).", "r²SCAN single point with band energies (12 atoms, 4×4×4 k-mesh, bands at 95 k-points): 24 s on 16 vCPUs (AMD EPYC).", "r²SCAN single point with band energies, 3 runs (12 atoms, 4×4×4 k-mesh): from 33 s (bands at 15 k-points) to 40 s (bands at 20 k-points) on 4 vCPUs (AMD EPYC), summing to 1.8 min.", "r²SCAN+SOC single point with band energies, 4 runs (12 atoms, 60 k-points): from 52 s (bands at 34 k-points) to 2.5 min (bands at 166 k-points) on 16 vCPUs (AMD EPYC), summing to 6.6 min.", "BoltzTraP2, band interpolation and Boltzmann transport (12 atoms, 14 bands, 352 irreducible k-points): 17 s on 4 vCPUs (Intel Xeon).", "BoltzTraP2, band interpolation and search for valleys (12 atoms, 14 bands, 352 irreducible k-points): 11 s on 4 vCPUs (Intel Xeon).", "Together these used 2.1 vCPU-hours."]}}